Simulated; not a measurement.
{"formula": "Y6NiSe3S2", "space_group": "C2/m", "property": "Bader charges", "method": {"name": "r²SCAN, with Bader's analysis of the density", "program": "our DFT code", "known_error": "In our tests on over 100 crystals, our DFT code's and VASP's mean charges of an element differed by 0.01 e in the median, and by about 0.3 e at most, in perchlorates, where our DFT code's match a calculation with all the electrons."}, "notes": ["A Bader charge is not an oxidation state: in a salt it's usually smaller, and in an alloy it also counts how the atoms share the space.", "Our own script averages the atoms' charges, and gives any maximum of the density on a bond between two like atoms of a non-metal or metalloid to those atoms.", "Electrons between the atoms, as in an electride, count as an atom's unless the density has a maximum there."], "values": {"mean_charges_e": {"Y": 1.71, "Ni": -2.48, "Se": -1.52, "S": -1.62}, "mean_basin_volumes_Å3": {"Y": 15.9, "Ni": 30.1, "Se": 31.7, "S": 27.8}}, "structure": {"cell": {"a": 6.948, "b": 12.026, "c": 7.012, "beta": 109.49}, "sites": [["Y", "4i", 0.2424, 0, 0.769], ["Y", "8j", 0.2337, 0.1589, 0.2276], ["Ni", "2a", 0, 0, 0], ["Se", "2d", 0, 0.5, 0.5], ["Se", "4h", 0, 0.1741, 0.5], ["S", "4g", 0, 0.3341, 0]], "relaxed_in": "r²SCAN", "starting_structure": "a calculated one from the Alexandria database"}, "ground_state": {"method": "r²SCAN", "program": "our DFT code", "energy_above_hull_meV_per_atom": 0, "magnetic_order": "none"}, "run_times": {"this_property": ["Our DFT code, r²SCAN single point with Bader charges (12 atoms, 288 k-points): 23 s on 16 vCPUs (AMD EPYC)."]}}